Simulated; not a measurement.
{"formula": "CaMgB6O8(OH)6·3H2O", "space_group": "P2/c", "property": "band gap under pressure", "method": {"name": "r²SCAN, from cells of slightly less and more volume with the shape and atoms relaxed, at 0 K", "program": "dft", "known_error": "In our tests of r²SCAN on nine mostly stiff crystals without moments, the gap's dE/d ln V was on average 1.0 eV from the measured one and its dE/dP 7 meV per GPa, though a soft crystal's error per GPa can be many times that."}, "notes": ["The remaining notes are on the crystal's structure and ground state.", "The gap in r²SCAN is typically 20 to 30% too narrow, by our tests."], "values": {"gap_slope_with_pressure_meV_per_GPa": 106, "gap_slope_with_log_volume_eV": -4.91, "least_direct_gap_slope_with_log_volume_eV": -5.02, "hydrostatic_bulk_modulus_GPa": 46.3}, "structure": {"cell": {"a": 11.73, "b": 6.665, "c": 8.218, "beta": 102.67}, "sites": [["Ca", "2e", 0, 0.0243, 0.25], ["Mg", "2b", 0.5, 0.5, 0], ["H", "4g", 0.0593, 0.334, 0.0107], ["H", "4g", 0.1551, 0.5074, 0.2217], ["H", "4g", 0.2818, 0.4734, 0.5278], ["H", "4g", 0.4003, 0.1277, 0.9499], ["H", "4g", 0.4307, 0.287, 0.2399], ["H", "4g", 0.4775, 0.1465, 0.5985], ["B", "4g", 0.1157, 0.2615, 0.5505], ["B", "4g", 0.2684, 0.0043, 0.656], ["B", "4g", 0.2758, 0.2135, 0.4074], ["O", "2f", 0.5, 0.3767, 0.25], ["O", "4g", 0.0097, 0.2166, 0.973], ["O", "4g", 0.1458, 0.4684, 0.6037], ["O", "4g", 0.1514, 0.2292, 0.3931], ["O", "4g", 0.1741, 0.1126, 0.6784], ["O", "4g", 0.3095, 0.1592, 0.2524], ["O", "4g", 0.3253, 0.0528, 0.5321], ["O", "4g", 0.3321, 0.4085, 0.4631], ["O", "4g", 0.451, 0.2201, 0.9043]], "relaxed_in": "r²SCAN", "starting_structure": "a calculated one from the Materials Project"}, "ground_state": {"method": "r²SCAN", "program": "dft", "energy_above_hull_meV_per_atom": 0, "band_gap_eV": 6.11, "magnetic_order": "none"}, "notes_on_the_results": {"notes": ["With 2% less and more volume (steps of 0.02 in ln V), and the shape and atoms relaxed, the pressure changes by +0.97 and −0.88 GPa, which is a bulk modulus of 46.3 GPa. Each 1% of volume changes a by 0.15%, b by 0.36% and c by 0.46%, and the angles too.", "The r²SCAN gap changes by +100 meV when squeezed and by −97 meV when stretched, so dE/d ln V is −4.91 eV and dE/dP is 105.9 meV per GPa.", "The least direct gap changes by +102 meV when squeezed and by −99 meV when stretched, so its dE/d ln V is −5.02 eV and its dE/dP is 108.3 meV per GPa."]}, "run_times": {"this_property": ["r²SCAN relaxation in a fixed cell, 7 runs (74 atoms, 60 k-points): from 24 s (2 steps) to 80 s (7 steps) on 16 vCPUs, summing to 5.4 min.", "r²SCAN single point with band energies, 3 runs (74 atoms, 18 k-points, bands at 38 k-points): 17 to 23 s each on 16 vCPUs, summing to 62 s.", "Together these used 1.7 vCPU-hours."]}}